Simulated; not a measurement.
{"formula": "Ag4Zn2Sn", "space_group": "I4/mmm", "property": "Bader charges", "method": {"name": "r²SCAN, with Bader's analysis of the density", "program": "our DFT code", "known_error": "In our tests on over 100 crystals, our DFT code's and VASP's mean charges of an element differed by 0.01 e in the median, and by about 0.3 e at most, in perchlorates, where our DFT code's match a calculation with all the electrons."}, "notes": ["A Bader charge is not an oxidation state: in a salt it's usually smaller, and in an alloy it also counts how the atoms share the space.", "Our own script averages the atoms' charges, and gives any maximum of the density on a bond between two like atoms of a non-metal or metalloid to those atoms.", "Electrons between the atoms, as in an electride, count as an atom's unless the density has a maximum there.", "The values leave out spin–orbit coupling.", "The remaining notes are on the crystal's structure and ground state.", "r²SCAN puts grey tin, the reference for Sn, about 0.1 eV per atom too far below white tin, the metal (against the real difference in Mehl et al., arXiv:2010.07168). So a metal's formation energy can be about 0.1 eV too high for each Sn atom, as our fit to measured intermetallics also finds, with a wide scatter. That changes its energy above the hull only where elemental Sn is a competing phase."], "values": {"mean_charges_e": {"Ag": -0.19, "Zn": 0.21, "Sn": 0.35}, "mean_basin_volumes_Å3": {"Ag": 18.7, "Zn": 14.5, "Sn": 23.1}}, "structure": {"cell": {"a": 6.975, "c": 5.21}, "sites": [["Ag", "8h", 0.3008, 0.3008, 0], ["Zn", "4d", 0, 0.5, 0.25], ["Sn", "2a", 0, 0, 0]], "relaxed_in": "r²SCAN", "starting_structure": "a calculated one from the Alexandria database"}, "ground_state": {"method": "r²SCAN", "program": "our DFT code", "energy_above_hull_meV_per_atom": 117, "magnetic_order": "none"}, "notes_on_the_results": {"notes": ["The remaining notes are on the crystal's structure and ground state.", "The crystal's relaxation began in space group C2/m with 7 atoms in the primitive cell, and ended within 0.03 Å of the higher symmetry of space group I4/mmm."]}, "run_times": {"this_property": ["Our DFT code, r²SCAN single point with Bader charges (7 atoms, 720 k-points): 29 s on 4 vCPUs (Intel Xeon)."]}}